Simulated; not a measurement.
{"formula": "GaAlAs2", "space_group": "P-4m2", "property": "a dopant's or impurity's charge states, levels and formation energy", "of": {"defect": "C on Al's site"}, "series": ["Guests on Al's site in GaAlAs2 (P-4m2)", "C on Al's site in different crystals"], "results": {"r²SCAN": {"method": {"name": "r²SCAN supercell at one k-point, searched from several starting structures in PBEsol, corrected for its size, and set against HSE06's band edges, with the energies of the states that are stable or nearly so from a larger supercell of 96 atoms at four k-points", "program": "VASP 6.6.1 for the supercells and the alignment of the band edges, and our DFT code for the host's permittivities, gap in HSE06 and competing phases, with our own scripts for the search, the relaxations and the size correction", "known_error": "As it's run here, 16 levels of single donors were 0.12 eV from measured ones on average, or 39% of their mean depth. It gave no value for 4 more, which may be the harder ones. The tests of the method as it's run here weren't blind: the calculation, and our rules for which values count, were refined after results on those cases had been seen, though nothing was fitted to them. With earlier builds and no larger supercell, a blind test missed our pass mark on 20 donors, whose depths were 0.15 eV from measured ones on average (75% of the mean depth). Formation energies were checked only for 8 interstitial 3d metals in Si, and were 0.43 eV (16%) from measured ones on average, and mostly too low.", "formation_energies": "They are VASP's, all raised by 0.02 eV, which is our DFT code's difference from it on single points at a charge of +1, each with its own elements. That is because VASP's PAW files here are lighter."}, "values": {"host_band_gap_in_HSE06_eV": 1.85, "stable_charges": [1, 0, -1], "transition_levels": [{"charges": "+1/0", "above_valence_band_eV": 1.23, "below_conduction_band_eV": 0.61}, {"charges": "0/-1", "above_valence_band_eV": 1.49, "below_conduction_band_eV": 0.35}], "formation_energy_with_fermi_level_at_valence_band_top_eV": {"+1": 3.08, "0": 4.32, "-1": 5.81, "-2": 7.98, "-3": 10.13}, "formation_energy_with_fermi_level_in_mid_gap_eV": 4.01, "growth_for_these_energies": {"favours_the_defect": "most", "chemical_potentials_from_elements_at_0_K_eV": {"C": 0.0, "Al": -1.25}, "in_equilibrium_with": ["elemental As", "elemental C", "solid AlAs from the Materials Project"]}, "unpaired_electrons": {"+1": 0, "0": 1, "-1": 0}, "capture_of_a_carrier": {"check_of_the_relaxation_energy": {"method": "r²SCAN in VASP, on its own structures, corrected for each cell's size", "in_the_first_supercell_at_one_k_point_eV": 0.14, "in_96_atoms_with_four_k_points_eV": 0.15}, "charge_before": 0, "captures": "hole", "zero_phonon_line_eV": 1.23, "relaxation_energy_eV": 0.14, "mean_phonon_energy_meV": 29, "huang_rhys_factor": 4.9, "classical_barrier_to_nonradiative_capture_eV": 2.1, "emission_peak_if_radiative_eV": 1.09, "emission_width_at_300_K_eV": 0.21}}, "bader_charges": {"method": "Bader's partition of r²SCAN's density in our DFT code, on VASP's structures and spins, in units of e. They are usually much smaller than formal charges.", "by_the_cell's_charge": {"+1": {"guest": -0.82, "atom_that_it_replaces": 2.11, "nearest_neighbours": [{"element": "As", "count": 4, "mean_charge": -0.56, "in_the_perfect_crystal": -1.45}]}, "0": {"guest": -0.7, "atom_that_it_replaces": 2.11, "nearest_neighbours": [{"element": "As", "count": 4, "mean_charge": -0.68, "in_the_perfect_crystal": -1.45}]}, "−1": {"guest": -0.92, "atom_that_it_replaces": 2.11, "nearest_neighbours": [{"element": "As", "count": 3, "mean_charge": -0.57, "in_the_perfect_crystal": -1.45}]}}}, "second_code": {"method": "Our DFT code repeated the stable states in r²SCAN as single points on VASP's structures and spins, with its own PAW files and its own energies of the elements. It then searched each for a lower electronic state, with the spin free and the atoms held. The structures, the band edges, any change in a larger supercell and any hydrogen-like estimate are taken from the first calculation, so those aren't checked.", "levels_above_valence_band": {"(+1/0)": {"VASP_eV": 1.23, "dft_eV": 1.24, "difference_as_percent_of_the_gap": 0.5}, "(0/−1)": {"VASP_eV": 1.49, "dft_eV": 1.49, "difference_as_percent_of_the_gap": -0.4}}, "formation_energy_from_the_elements_in_mid_gap": {"VASP_eV": 5.24, "dft_eV": 5.26, "difference_as_percent": 0.3}, "search_by_charge": {"+1": "It found no state more than 0.05 eV lower.", "0": "It found no state more than 0.05 eV lower.", "−1": "It found no state more than 0.05 eV lower."}}, "g0w0": {"method": "Our DFT code ran G₀W₀ from r²SCAN, without spin–orbit coupling, on the host's own cell, with a k-mesh of 4×4×3, and on the defect's closed shells, with the supercell's 48 sites and one k-point. A closed shell's quasiparticle gives the level with the atoms held, and our own code corrects that for the cell's size, taking its charge as a point. VASP's energy of the relaxation that follows is added where an electron leaves, and subtracted where one arrives. A level that takes several electrons at once is the mean of its steps. These levels weren't converged in the cell's size or checked against measurements, and a d or f level can depend strongly on the functional from which G₀W₀ starts.", "host's_gap_eV": 2.04, "levels": {"(+1/0)": {"r²SCAN's_level_as_percent_of_HSE06's_gap": 67, "G₀W₀'s_level_above_its_valence_band_eV": 1.4, "as_percent_of_its_gap": 69, "steps": [{"from_charge": 1, "to_charge": 0, "G₀W₀'s_level_with_the_atoms_held_eV": 1.58, "r²SCAN's_relaxation_energy_eV": 0.19, "change_in_a_larger_supercell_eV": 0.02}]}, "(0/−1)": {"r²SCAN's_level_as_percent_of_HSE06's_gap": 81, "G₀W₀'s_level_above_its_valence_band_eV": 1.58, "as_percent_of_its_gap": 77, "steps": [{"from_charge": -1, "to_charge": 0, "G₀W₀'s_level_with_the_atoms_held_eV": 0.99, "r²SCAN's_relaxation_energy_eV": 0.59, "change_in_a_larger_supercell_eV": -0.01}]}}}}, "HSE06": {"method": {"name": "HSE06 supercell at one k-point, with the atoms relaxed from where r²SCAN left them after a search in PBEsol, and corrected for its size, with r²SCAN's changes of energy in a larger supercell of 96 atoms at four k-points", "program": "Our DFT code, after the semilocal runs in VASP 6.6.1, with our own scripts for the search, the relaxations and the size correction", "known_error": "As it's run here, 19 levels of single donors were 0.10 eV from measured ones on average, or 32% of their mean depth. It gave no value for 1 more, which may be the harder ones. The tests of the method as it's run here weren't blind: the calculation, and our rules for which values count, were refined after results on those cases had been seen, though nothing was fitted to them. With an earlier build of VASP, no larger supercell and the atoms held, a blind test missed our pass mark on 20 donors, whose depths were 0.13 eV from measured ones on average (59% of the mean depth)."}, "values": {"host_band_gap_eV": 1.85, "stable_charges": [1, 0, -1], "transition_levels": [{"charges": "+1/0", "above_valence_band_eV": 1.38, "below_conduction_band_eV": 0.47}, {"charges": "0/-1", "above_valence_band_eV": 1.49, "below_conduction_band_eV": 0.35}], "capture_of_a_carrier": {"check_of_the_relaxation_energy": {"method": "r²SCAN in VASP, on its own structures, corrected for each cell's size", "in_the_first_supercell_at_one_k_point_eV": 0.14, "in_96_atoms_with_four_k_points_eV": 0.15}, "charge_before": 0, "captures": "hole", "zero_phonon_line_eV": 1.38, "relaxation_energy_eV": 0.18, "mean_phonon_energy_meV": 29, "huang_rhys_factor": 6.1, "classical_barrier_to_nonradiative_capture_eV": 1.99, "emission_peak_if_radiative_eV": 1.2, "emission_width_at_300_K_eV": 0.24}}}, "DD-RSH-CAM": {"method": {"name": "DD-RSH-CAM supercell at one k-point, with the atoms relaxed from where r²SCAN left them after a search in PBEsol, and corrected for its size, with r²SCAN's changes of energy in a larger supercell of 96 atoms at four k-points", "program": "Our DFT code, after the semilocal runs in VASP 6.6.1, with our own scripts for the search, the relaxations and the size correction", "known_error": "As it's run here, 20 levels of single donors were 0.15 eV from measured ones on average, or 50% of their mean depth, and mostly too deep. The tests of the method as it's run here weren't blind: the calculation, and our rules for which values count, were refined after results on those cases had been seen, though nothing was fitted to them. With an earlier build of VASP, no larger supercell and the atoms held, a blind test missed our pass mark on 17 donors, whose depths were 0.19 eV from measured ones on average (79% of the mean depth)."}, "values": {"host_band_gap_eV": 2.01, "stable_charges": [1, 0, -1], "transition_levels": [{"charges": "+1/0", "above_valence_band_eV": 1.34, "below_conduction_band_eV": 0.67}, {"charges": "0/-1", "above_valence_band_eV": 1.61, "below_conduction_band_eV": 0.4}], "capture_of_a_carrier": {"check_of_the_relaxation_energy": {"method": "r²SCAN in VASP, on its own structures, corrected for each cell's size", "in_the_first_supercell_at_one_k_point_eV": 0.14, "in_96_atoms_with_four_k_points_eV": 0.15}, "charge_before": 0, "captures": "hole", "zero_phonon_line_eV": 1.34, "relaxation_energy_eV": 0.19, "mean_phonon_energy_meV": 30, "huang_rhys_factor": 6.4, "classical_barrier_to_nonradiative_capture_eV": 1.77, "emission_peak_if_radiative_eV": 1.16, "emission_width_at_300_K_eV": 0.24}}}}, "agreement": "The functionals r²SCAN, HSE06 and DD-RSH-CAM agree that this defect can turn positive (a donor level) or negative (an acceptor level), and that it is stable at a charge of +1, 0 and −1. A level counts here however deep it is, and needn't dope the crystal. Of the levels that can be compared, (+1/0) differs most: r²SCAN, HSE06 and DD-RSH-CAM put it 66%, 75% and 67% of the way up their gaps, and differ by 9% of the gap. These results aren't independent: the hybrids start from r²SCAN's structures and spins, or from each other's, and try no other charge, and r²SCAN takes HSE06's band edges.", "formation_energy_from_the_elements_in_mid_gap": {"about": "The guest comes from its element at 0 K, and any atom that it replaces returns to its own, so no compound limits their chemical potentials. The Fermi level is in the middle of HSE06's gap, and each method has its own lowest charge there. The elements have r²SCAN's structures and magnetic orders in each method, but for weak moments and moves worth under 0.05 eV, and any change that r²SCAN found in a larger supercell is added in each. Unless it's noted otherwise, the r²SCAN and rev-vdW-DF2 values are VASP's, shifted by our DFT code's difference from it on single points in r²SCAN. The HSE06 value comes from the same code and supercells as its levels, with no dispersion forces. The rev-vdW-DF2 value comes from single points in VASP on r²SCAN's structures and spins, at each charge within 0.5 eV of the lowest in r²SCAN. HSE06's and rev-vdW-DF2's formation energies haven't been checked against measurements.", "r²SCAN": {"program": "VASP, shifted towards our DFT code", "charge": 1, "energy_eV": 5.26}, "HSE06": {"program": "our DFT code", "charge": 1, "energy_eV": 5.24, "by_charge_with_fermi_level_at_valence_band_top_eV": {"+1": 4.32, "0": 5.7, "−1": 7.19}}, "rev-vdW-DF2": {"program": "VASP, shifted towards our DFT code", "charge": 1, "energy_eV": 4.58}, "agreement": {"on_the_sign": "they agree", "spread_eV": 0.68, "spread_as_percent_of_the_mean_size": 14}}, "explaining_quantities": {"about": "These are for the first supercell, and the charges that came out stable, except those whose energy is only an estimate. Each functional relaxes from the last one's structure, and stops once it's predicted to gain under 8 meV more (16 in r²SCAN, after its first step), so distances may be a few hundredths of an Å off its own minimum, or still the last one's. One k-point can split bonds that should be equal, by as much as 6% for a soft centre in a narrow gap, and so a splitting of that size doesn't show a real distortion. A guest's move off its site may be false too. Orbitals are Kohn–Sham ones at the supercell's one k-point, which misses the band edges, and count from that functional's own valence-band top with no correction for the cell's charge, so they aren't transition levels. The nearest atoms needn't all be bonded.", "host_band_edges_on_r²SCAN's_structure_with_the_mean_potentials_aligned": {"r²SCAN": {"valence_band_top_eV": 0.0, "conduction_band_bottom_eV": 1.45}, "HSE06": {"valence_band_top_eV": -0.2, "conduction_band_bottom_eV": 1.65}}, "host_static_permittivity_in_r²SCAN_principal_values": [11.8, 11.8, 11.8], "r²SCAN": {"moments_and_shares": "within VASP's atomic spheres", "nearest_atoms_of_the_replaced_atom_Å": {"As": [2.45, 2.45, 2.45, 2.45]}, "by_charge": {"+1": {"nearest_atoms_Å": {"As": [2.1, 2.1, 2.11, 2.11]}, "guest_off_its_site_Å": 0.01, "largest_move_of_a_host_atom_Å": 0.36, "the_cell's_moment_μB": 0, "highest_filled_orbital": {"eV": -0.15, "percent_on_the_guest": 1}, "lowest_empty_orbital": {"eV": 1.28, "percent_on_the_guest": 21}}, "0": {"nearest_atoms_Å": {"As": [2.14, 2.15, 2.16, 2.16]}, "guest_off_its_site_Å": 0.01, "largest_move_of_a_host_atom_Å": 0.31, "the_cell's_moment_μB": 1, "moment_on_the_guest_μB": 0.14, "highest_filled_orbital": {"eV": 1.07, "percent_on_the_guest": 21}, "lowest_empty_orbital": {"eV": 1.39, "percent_on_the_guest": 21}}, "-1": {"nearest_atoms_Å": {"As": [2.0, 2.0, 2.01], "Al": [3.14]}, "guest_off_its_site_Å": 1.15, "largest_move_of_a_host_atom_Å": 0.35, "the_cell's_moment_μB": 0, "highest_filled_orbital": {"eV": 0.56, "percent_on_the_guest": 38}, "lowest_empty_orbital": {"eV": 1.9, "percent_on_the_guest": 22}}}}, "HSE06": {"moments_and_shares": "Hirshfeld's and Voronoi's, in our DFT code", "nearest_atoms_of_the_replaced_atom_Å": {"As": [2.45, 2.45, 2.45, 2.45]}, "by_charge": {"+1": {"nearest_atoms_Å": {"As": [2.09, 2.1, 2.11, 2.11]}, "guest_off_its_site_Å": 0.01, "largest_move_of_a_host_atom_Å": 0.36, "the_cell's_moment_μB": 0, "highest_filled_orbital": {"eV": -0.19, "percent_on_the_guest": 1}, "lowest_empty_orbital": {"eV": 1.75, "percent_on_the_guest": 12}}, "0": {"nearest_atoms_Å": {"As": [2.14, 2.15, 2.16, 2.16]}, "guest_off_its_site_Å": 0.01, "largest_move_of_a_host_atom_Å": 0.32, "the_cell's_moment_μB": 1, "moment_on_the_guest_μB": 0.13, "highest_filled_orbital": {"eV": 1.21, "percent_on_the_guest": 13}, "lowest_empty_orbital": {"eV": 1.82, "percent_on_the_guest": 13}}, "-1": {"nearest_atoms_Å": {"As": [1.99, 1.99, 2.0], "Al": [3.14]}, "guest_off_its_site_Å": 1.14, "largest_move_of_a_host_atom_Å": 0.36, "the_cell's_moment_μB": 0, "highest_filled_orbital": {"eV": 0.52, "percent_on_the_guest": 37}, "lowest_empty_orbital": {"eV": 2.3, "percent_on_the_guest": 12}}}}, "DD-RSH-CAM": {"moments_and_shares": "Hirshfeld's and Voronoi's, in our DFT code", "nearest_atoms_of_the_replaced_atom_Å": {"As": [2.45, 2.45, 2.45, 2.45]}, "by_charge": {"+1": {"nearest_atoms_Å": {"As": [2.09, 2.1, 2.1, 2.1]}, "guest_off_its_site_Å": 0.0, "largest_move_of_a_host_atom_Å": 0.36, "the_cell's_moment_μB": 0, "highest_filled_orbital": {"eV": -0.18, "percent_on_the_guest": 1}, "lowest_empty_orbital": {"eV": 1.76, "percent_on_the_guest": 12}}, "0": {"nearest_atoms_Å": {"As": [2.14, 2.14, 2.15, 2.15]}, "guest_off_its_site_Å": 0.01, "largest_move_of_a_host_atom_Å": 0.32, "the_cell's_moment_μB": 1, "moment_on_the_guest_μB": 0.14, "highest_filled_orbital": {"eV": 1.12, "percent_on_the_guest": 12}, "lowest_empty_orbital": {"eV": 1.84, "percent_on_the_guest": 12}}, "-1": {"nearest_atoms_Å": {"As": [1.99, 1.99, 2.0], "Al": [3.13]}, "guest_off_its_site_Å": 1.16, "largest_move_of_a_host_atom_Å": 0.36, "the_cell's_moment_μB": 0, "highest_filled_orbital": {"eV": 0.46, "percent_on_the_guest": 35}, "lowest_empty_orbital": {"eV": 2.35, "percent_on_the_guest": 12}}}}}, "structure": {"host": {"relaxed_in": "r²SCAN", "relaxed_by": "our DFT code", "cell": {"a": 4.014, "c": 5.669}, "sites": [["Ga", "1a", 0, 0, 0], ["Al", "1c", 0.5, 0.5, 0.5], ["As", "2g", 0, 0.5, 0.2507]], "starting_structure": "an ordered model of a disordered alloy, made by putting other elements into a structure from the Materials Project or the Crystallography Open Database and relaxing it with the learned potential PET-OMat"}, "defect_in_r²SCAN": {"supercell_vectors_Å": [[-4.014, -8.028, -5.669], [4.014, -8.028, 5.669], [-8.028, 4.014, 5.669]], "the_16_nearest_atoms_from_the_guest_by_charge_Å": {"+1": [["As", -0.01, 1.73, 1.19], ["As", 0.0, -1.73, 1.19], ["As", 1.73, 0.0, -1.21], ["As", -1.73, 0.01, -1.21], ["Ga", 2.0, 1.91, 2.76], ["Ga", -1.99, -1.93, 2.76], ["Ga", 1.93, -1.99, -2.78], ["Ga", -2.01, 1.93, 2.77], ["Ga", -1.92, 2.01, -2.78], ["Ga", -1.92, -2.0, -2.78], ["Ga", 1.95, 2.0, -2.77], ["Ga", 2.01, -1.94, 2.78], ["Al", -3.94, 0.02, 0.07], ["Al", 3.96, -0.03, 0.01], ["Al", 0.0, -3.98, -0.07], ["Al", 0.04, 3.98, -0.05]], "0": [["As", -1.76, 0.01, -1.23], ["As", 1.76, -0.01, -1.24], ["As", 0.0, -1.79, 1.21], ["As", -0.01, 1.79, 1.21], ["Ga", 1.97, 1.95, 2.76], ["Ga", -1.97, -1.96, 2.76], ["Ga", -1.94, -1.99, -2.77], ["Ga", -1.94, 1.99, -2.77], ["Ga", 1.95, -1.98, -2.77], ["Ga", 1.96, 1.98, -2.77], ["Ga", 1.98, -1.97, 2.77], ["Ga", -1.97, 1.97, 2.77], ["Al", -3.93, 0.02, 0.05], ["Al", 3.94, -0.02, -0.01], ["Al", -0.01, -3.97, -0.02], ["Al", 0.02, 3.97, -0.01]], "-1": [["As", -0.81, 1.71, 0.63], ["As", -0.8, -1.72, 0.63], ["As", 0.91, 0.0, -1.79], ["Al", 3.07, -0.01, -0.63], ["Ga", 1.08, 2.0, 2.18], ["Ga", 1.07, -2.01, 2.19], ["As", -2.88, 0.02, -2.0], ["As", 3.08, -2.01, 0.78], ["As", 1.05, -0.01, 3.61], ["As", 3.11, 2.02, 0.76], ["Ga", 0.95, 1.97, -3.39], ["Ga", -2.9, -1.92, 2.07], ["Ga", 0.97, -1.96, -3.41], ["Al", -0.96, -3.88, -0.7], ["Al", -0.96, 3.89, -0.69], ["Ga", -2.92, 1.92, 2.08]]}}}, "notes": {"on all the methods": ["Charges from +1 to −3 were calculated, in a supercell of 48 atoms whose images lie 10.6 Å apart. There, at one mean-value k-point, away from Γ, VASP relaxed 61 defect structures with PBEsol, and then, with r²SCAN, the best at each charge that the defect held. A relaxation stops, often at its first step in the second functional, once it is predicted to gain under 4 meV more in the first or 8 meV in the second (16 after its first step), and that gain is counted. One that runs out of steps may have up to 50 meV left. The size correction (after Kumagai and Oba) uses a static permittivity of 11.8. Of the structures in PBEsol, 32 began from random distortions, at charges of +1, 0, −1 and −2. Where PBEsol left other forms near the best there, the lowest few were relaxed in r²SCAN too. Last, eight in PBEsol began from the best structure of a nearby charge. That stage found no clearly lower state that is counted.", "Only the nearest neighbours are listed, so longer bonds may be left out.", "Every value leaves out spin–orbit coupling, which in r²SCAN narrows the host's gap by 0.10 eV (7%).", "The host was relaxed with its symmetry kept. On a coarser k-mesh that both codes took, VASP's gap with the supercell's PAW files differs from our DFT code's in HSE06 by −0.003 eV (−0.2%), and in DD-RSH-CAM by −0.003 eV (−0.2%).", "DD-RSH-CAM's share of exact exchange comes from the electronic permittivity in r²SCAN, and wasn't made self-consistent. Fitted to the screening in the random-phase approximation on r²SCAN's bands, its inverse range is 1.20 Å⁻¹.", "The search can still miss a lower structure. In 91 settled defects of a random sample, twelve further random starting structures at each charge that they held lowered the least energy at some Fermi level by over 0.1 eV in 11, in r²SCAN's first supercell. The median of those falls was 0.4 eV (17% of the gap), and the largest 1.9 eV. Counting unstable charges too, 27 of 424 states fell by over 0.1 eV. This record's values include no such further random structures.", "To scale any error here, 0.1 eV is 5.4% of this crystal's gap in HSE06. The tests and other runs of ours that the methods' notes cite mostly used earlier builds of the programs."], "on r²SCAN": ["Aligned by the mean electrostatic potential, HSE06's valence-band top lies 0.20 eV below r²SCAN's, and its conduction-band bottom 0.19 eV above r²SCAN's, whose gap is 1.45 eV with the supercell's settings. Unless it is said below, a deep level stays put while those edges move, so its depth changes by that edge's shift.", "With r²SCAN, VASP also relaxed the states that are stable or nearly so in a larger supercell, of 96 atoms whose images lie 13.9 Å apart, and corrected them likewise. That changed their energies by −0.01 eV at +1, 0.00 eV at 0 and 0.00 eV at −1. In that cell they and the perfect crystal were last relaxed with four k-points in place of one, which by itself changed their energies by up to 0.03 eV. The results include those changes, while the structures and the relaxation that follows a capture are the first cell's. Any other charge takes the change of the nearest one that was repeated. Counting from the valence-band top, the first cell alone gave (+1/0) at 1.22 eV; (0/−1) at 1.50 eV.", "At a charge of +1, it has 4 As at 2.11 Å, where Al had 4 As at 2.45 Å. At a charge of 0, with one unpaired electron and 41% of the atoms' spin on one C and one As, it has 4 As at 2.15 Å, where Al had 4 As at 2.45 Å. At a charge of −1, it has 3 As at 2.00 Å, where Al had 4 As at 2.45 Å (of which 1 As is now 3.50 Å away), and lies 1.2 Å off the site.", "At a charge of −3 it or the atoms near it can rearrange, but the best such structure that was found misses being stable by 0.62 eV where it comes nearest: it has 3 As at 2.02 to 2.18 Å and 1 Al at 2.08 Å, where Al had 4 As at 2.45 Å (of which 1 As is now 3.69 Å away), and lies 1.5 Å off the site, and one As atom has moved 0.7 Å towards the defect's site.", "These energies put the crystal 4 meV per atom above its competing phases of other formulas, which is within the functional's error, so it is taken as level with them, which narrows the chemical potentials' range or fixes them.", "At a charge of 0 the defect can capture a hole from the valence-band top, which frees 1.23 eV. The atoms then move, by 1.6 amu^½ Å in mass-weighted distance, and give 0.14 eV to phonons, so the emission peaks at 1.09 eV. Of that relaxation, 0.04 eV is the correction for the cell's size, mostly for the ions' polarisation beyond it. The motion and its forces are only those within the cell. By the forces that set off that motion, the phonons' mean energy is 29 meV, and so the Huang–Rhys factor is 4.9. That makes the band 0.15 eV wide at half its height in the cold, and 0.21 eV at 300 K. The two states' parabolas cross 2.1 eV up, which is the classical barrier to capture without light. Any error in HSE06's gap passes into these energies. Stiff modes rule the phonons' mean energy, so the Huang–Rhys factor is a lower bound. In our tests of an earlier version of this method in GaN, emission peaks were 0.15 to 0.9 eV too low, or 4 to 26% of its gap.", "The chemical potentials rest on energies at 0 K in r²SCAN, by our DFT code, of the elements, the host and any competing phases, each relaxed within its symmetry and searched for lower magnetic states in small cells. Those phases were picked from lists of known and predicted crystals by earlier calculations and learned potentials' estimates, so one may have been missed. Unmeasured cells that seem to be only the host with a little of the guest weren't counted."], "on HSE06": ["Our DFT code then relaxed the perfect cell and five of the defect's structures in HSE06, on the same lattice. The perfect cell's atoms hardly moved. The valence-band top and the gap of 1.85 eV are HSE06's by our DFT code for the crystal's own cell, whose atoms were relaxed likewise, but on a k-mesh and with its symmetry kept. That hardly changed the gap.", "At each structure's end our DFT code searched for a lower electronic state, with the net spin free. The atoms were held in that search, so it can miss a state that is lower only once they have moved. For the states that count it found none more than 0.03 eV lower.", "With r²SCAN, VASP also relaxed the states that are stable or nearly so in a larger supercell, of 96 atoms whose images lie 13.9 Å apart, and corrected them likewise. That changed their energies by −0.01 eV at +1, 0.00 eV at 0 and 0.00 eV at −1. In that cell they and the perfect crystal were last relaxed with four k-points in place of one, which by itself changed their energies by up to 0.03 eV. HSE06 wasn't run in that cell, and its energies at those charges are given the same changes. Any other charge takes the change of the nearest one that was repeated.", "As the Fermi level rises through the gap, the defect's charge goes from +1 to 0, then −1. (+1/0) lies 1.38 eV above the valence-band top and 0.47 eV below the conduction-band bottom. (0/−1) lies 1.49 eV above the valence-band top and 0.35 eV below the conduction-band bottom.", "Counting from the valence-band top, the study from r²SCAN's energies, in the same gap, has (+1/0) at 1.23 eV; (0/−1) at 1.49 eV.", "At a charge of +1, it has 4 As at 2.10 Å, where Al had 4 As at 2.45 Å. At a charge of 0, with one unpaired electron and 54% of the atoms' spin on one C and four As, it has 4 As at 2.15 Å, where Al had 4 As at 2.45 Å. At a charge of −1, it has 3 As at 2.00 Å, where Al had 4 As at 2.45 Å (of which 1 As is now 3.45 Å away), and lies 1.1 Å off the site.", "At a charge of −3 it can rearrange, but the best such structure that was found misses being stable by 0.73 eV where it comes nearest: it has 3 As at 2.01 to 2.17 Å and 1 Al at 2.08 Å, where Al had 4 As at 2.45 Å (of which 1 As is now 3.65 Å away), and lies 1.5 Å off the site, and one As atom has moved 0.7 Å towards the defect's site.", "The defect's own relaxation in HSE06 gained 0.00 eV at +1, 0.00 eV at 0, 0.01 eV at −1, 0.02 eV at −2 and 0.01 eV at −3.", "At a charge of 0 the defect can capture a hole from the valence-band top, which frees 1.38 eV. The atoms then move, by 1.7 amu^½ Å in mass-weighted distance, and give 0.18 eV to phonons, so the emission peaks at 1.20 eV. Of that relaxation, 0.04 eV is the correction for the cell's size, mostly for the ions' polarisation beyond it. The motion and its forces are only those within the cell. By the forces that set off that motion, the phonons' mean energy is 29 meV, and so the Huang–Rhys factor is 6.1. That makes the band 0.17 eV wide at half its height in the cold, and 0.24 eV at 300 K. The two states' parabolas cross 2.0 eV up, which is the classical barrier to capture without light. Any error in HSE06's gap passes into these energies. Stiff modes rule the phonons' mean energy, so the Huang–Rhys factor is a lower bound. This hybrid's light, as it's calculated here, wasn't checked against measurement.", "The charge 0 is stable by only 0.06 eV, which is within this method's error, so it may not be stable at all."], "on DD-RSH-CAM": ["Our DFT code then relaxed the perfect cell and five of the defect's structures in DD-RSH-CAM, on the same lattice. The perfect cell's atoms moved by up to 0.01 Å, which gained 0.01 eV, and the defect's structures were given the same moves beforehand. The valence-band top and the gap of 2.01 eV are DD-RSH-CAM's by our DFT code for the crystal's own cell, whose atoms were relaxed likewise, but on a k-mesh and with its symmetry kept. That narrowed the gap by 0.01 eV. DD-RSH-CAM's share of exact exchange falls from 100% at short range to 10% at long range, which is the inverse of the crystal's electronic permittivity, and is half way between at 0.4 Å.", "At each structure's end our DFT code searched for a lower electronic state, with the net spin free. The atoms were held in that search, so it can miss a state that is lower only once they have moved. For the states that count it found none more than 0.03 eV lower.", "With r²SCAN, VASP also relaxed the states that are stable or nearly so in a larger supercell, of 96 atoms whose images lie 13.9 Å apart, and corrected them likewise. That changed their energies by −0.01 eV at +1, 0.00 eV at 0 and 0.00 eV at −1. In that cell they and the perfect crystal were last relaxed with four k-points in place of one, which by itself changed their energies by up to 0.03 eV. DD-RSH-CAM wasn't run in that cell, and its energies at those charges are given the same changes. Any other charge takes the change of the nearest one that was repeated.", "As the Fermi level rises through the gap, the defect's charge goes from +1 to 0, then −1. (+1/0) lies 1.34 eV above the valence-band top and 0.67 eV below the conduction-band bottom. (0/−1) lies 1.61 eV above the valence-band top and 0.40 eV below the conduction-band bottom.", "Counting from the valence-band top, the study from r²SCAN's energies, in HSE06's gap of 1.8 eV, has (+1/0) at 1.23 eV; (0/−1) at 1.49 eV. That puts (+1/0) 0.61 eV and (0/−1) 0.35 eV below HSE06's conduction-band bottom.", "At a charge of +1, it has 4 As at 2.10 Å, where Al had 4 As at 2.45 Å. At a charge of 0, with one unpaired electron and 54% of the atoms' spin on one C and four As, it has 4 As at 2.14 Å, where Al had 4 As at 2.45 Å. At a charge of −1, it has 3 As at 1.99 Å, where Al had 4 As at 2.45 Å (of which 1 As is now 3.45 Å away), and lies 1.2 Å off the site.", "At a charge of −3 it can rearrange, but the best such structure that was found misses being stable by 0.49 eV where it comes nearest: it has 3 As at 2.01 to 2.17 Å and 1 Al at 2.08 Å, where Al had 4 As at 2.45 Å (of which 1 As is now 3.64 Å away), and lies 1.5 Å off the site, and one As atom has moved 0.7 Å towards the defect's site.", "The defect's own relaxation in DD-RSH-CAM gained 0.01 eV at +1, 0.01 eV at 0, 0.02 eV at −1, 0.03 eV at −2 and 0.03 eV at −3.", "At a charge of 0 the defect can capture a hole from the valence-band top, which frees 1.34 eV. The atoms then move, by 1.6 amu^½ Å in mass-weighted distance, and give 0.19 eV to phonons, so the emission peaks at 1.16 eV. Of that relaxation, 0.04 eV is the correction for the cell's size, mostly for the ions' polarisation beyond it. The motion and its forces are only those within the cell. By the forces that set off that motion, the phonons' mean energy is 30 meV, and so the Huang–Rhys factor is 6.4. That makes the band 0.18 eV wide at half its height in the cold, and 0.24 eV at 300 K. The two states' parabolas cross 1.8 eV up, which is the classical barrier to capture without light. Any error in DD-RSH-CAM's gap passes into these energies. Stiff modes rule the phonons' mean energy, so the Huang–Rhys factor is a lower bound. This hybrid's light, as it's calculated here, wasn't checked against measurement."]}, "run_times": ["HSE06 single point, with a search for lower states, in our DFT code, 2 runs (48 atoms): 125 to 248 s each on 8 vCPUs (AMD EPYC).", "HSE06 relaxation, with a search for lower states, in our DFT code, 6 runs (48 atoms): 94 to 555 s each on 8 vCPUs (AMD EPYC).", "HSE06 band edges of the host in our DFT code, 2 runs (4 atoms): 8 to 16 s each on 16 vCPUs (Intel Xeon).", "HSE06 relaxation of the host's own cell in our DFT code (4 atoms): 9 s on 8 vCPUs (AMD EPYC).", "DD-RSH-CAM single point, with a search for lower states, in our DFT code, 2 runs (48 atoms): 191 to 365 s each on 8 vCPUs (AMD EPYC, Intel Xeon).", "DD-RSH-CAM relaxation, with a search for lower states, in our DFT code, 6 runs (48 atoms): 262 to 737 s each on 8 vCPUs (AMD EPYC, Intel Xeon).", "DD-RSH-CAM band edges of the host in our DFT code, 2 runs (4 atoms): 8 to 19 s each on 16 vCPUs (AMD EPYC, Intel Xeon).", "DD-RSH-CAM relaxation of the host's own cell in our DFT code (4 atoms): 11 s on 8 vCPUs (AMD EPYC).", "HSE06 single point of a reference in our DFT code, 2 runs (1 to 4 atoms): 7 to 16 s each on 8 vCPUs (AMD EPYC).", "r²SCAN single point, with a search for lower states, in our DFT code, 4 runs (48 atoms): 41 to 99 s each on 8 vCPUs (AMD EPYC, Intel Xeon).", "r²SCAN single point of a reference in our DFT code, 2 runs (1 to 4 atoms): 2 to 4 s each on 8 vCPUs (AMD EPYC).", "G₀W₀ of the host in our DFT code (4 atoms): 7 s on 16 vCPUs (AMD EPYC).", "G₀W₀ of a doped supercell in our DFT code, 2 runs (48 atoms): 43 to 53 s each on 16 vCPUs (AMD EPYC)."]}